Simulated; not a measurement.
{"material": "amorphous Dy₀.₇Hf₀.₃O₁.₆₅ on 4H-SiC", "family": "amorphous insulators on GaN and silicon carbide", "design": {"channel": "4H-SiC", "host": "Dy", "guest": "Hf", "share": 0.3, "nitrogen": 0}, "what": "one periodic stack of amorphous Dy₀.₇Hf₀.₃O₁.₆₅ and 4H-SiC(0001), with two interfaces", "formula": "Dy24Hf10C120H24O68Si120", "method": "Quenched from the melt with the learned potential PET-MAD, and partly relaxed in r²SCAN (our DFT code) with the channel's inner planes held. The barriers use this stack's line-up, HSE06 edges for the channel, and dielectric-dependent PBE0 edges for the vibrating glass. The channel is two mirrored halves, whose backs are capped with hydrogen and face each other across a gap.", "check_against_measurements": {"summary": "Barriers for holes were compared with 18 photoemission values from three groups, mostly of simple oxides on GaN. A change of insulator within one group's values was 0.63 eV off, against 1.03 eV for predicting no change, but among the metal oxides alone it was hardly better than predicting no change. Barriers for electrons failed the same check (1.6 eV off, no better than no change), and oxynitrides, the interface's own dipole and the other properties are unchecked.", "properties": {"barrier for holes": {"bar": "missed, with an error in a change of 0.63 eV, where 0.5 was allowed and predicting no change gives 1.03", "least_change_taken_as_resolved": "0.65 eV"}}, "failed": {"barrier for electrons": "an error in a change of 1.63 eV, against a bar of 0.50 and 1.60 for predicting no change"}}, "known_limit": "Against 12 measured cases on GaN and SiC, ten of this method's conduction edges were within about 0.8 eV, as often high as low. MgO's was about 3 eV too low, and that of an oxide of Al and Ti 1.5 eV too high. So a change in the barrier for electrons between insulators was no better than predicting none. Where our DFT code holds a lanthanide's 4f shell in the core, it uses pslibrary's PAW files with an added f projector. That projector was set by agreement with VASP, so a repeat in VASP isn't wholly independent.", "caveats": ["The learned potential treated Dy as Y. DFT has Dy with its 4f shell in the core, so the edges leave out any 4f levels.", "By our own rule, a cell is partly crystallised if its cations' strongest Bragg peak is over half a perfect crystal's. Glassy ones have 0.15 to 0.4 of it, and some lie between.", "The hybrid's gaps of these glasses can miss those of real films by about 2 eV either way. Silica's is 9.9 eV against a measured 8.9 (Afanas'ev and Stesmans, 2000), and MgO's barriers on GaN are 2.3 eV for holes and 0.1 for electrons, against a measured 1.2 and 2.8 (Supardan and colleagues, 2019)."], "quench_ps": 13.8, "partly_crystallised": false, "strongest_bragg_peak_of_the_cations": 0.408, "barriers_ev": {"electrons": 0.122, "holes": 2.61}, "r2scan_gap_at_one_k_point_ev": 2.297, "largest_force_left_ev_angstrom": 0.04, "structure_from_learned_potential": {"lattice_angstrom": [[9.228, 5.328, 0.0], [-9.228, 5.328, 0.0], [0.0, 0.0, 44.738]], "sites_fractional": [["Si", 0.0041, 0.5044, 0.6122], ["Si", 0.1718, 0.8387, 0.614], ["Si", 0.998, 0.0007, 0.6138], ["Si", 0.1703, 0.3347, 0.6128], ["Si", 0.3335, 0.6709, 0.6118], ["Si", 0.3379, 0.169, 0.6124], ["Si", 0.5019, 0.5032, 0.613], ["Si", 0.6611, 0.832, 0.6116], ["Si", 0.5051, 0.0041, 0.6118], ["Si", 0.6727, 0.3417, 0.613], ["Si", 0.8352, 0.6734, 0.6129], ["Si", 0.8384, 0.1749, 0.6135], ["C", 0.1671, 0.671, 0.5985], ["C", 0.3369, 0.0035, 0.5985], ["C", 0.1682, 0.1666, 0.5994], ["C", 0.3352, 0.502, 0.5988], ["C", 0.4995, 0.8361, 0.5972], ["C", 0.5029, 0.3367, 0.5989], ["C", 0.6667, 0.6681, 0.5983], ["C", 0.8325, 0.0029, 0.5996], ["C", 0.6718, 0.1736, 0.5992], ["C", 0.8376, 0.5056, 0.5987], ["C", 0.0039, 0.8382, 0.5993], ["C", 0.0045, 0.3373, 0.5985], ["Si", 0.1664, 0.6676, 0.5564], ["Si", 0.3335, 0.0003, 0.5564], ["Si", 0.1667, 0.1662, 0.5567], ["Si", 0.3337, 0.5002, 0.5565], ["Si", 0.4998, 0.8337, 0.5558], ["Si", 0.5005, 0.3339, 0.5565], ["Si", 0.6664, 0.6666, 0.5563], ["Si", 0.8332, 0.0006, 0.5568], ["Si", 0.6678, 0.168, 0.5566], ["Si", 0.8341, 0.501, 0.5565], ["Si", 0.0009, 0.8343, 0.5569], ["Si", 0.0007, 0.3339, 0.5564], ["C", 0.1667, 0.5, 0.5423], ["C", 0.3333, 0.8333, 0.5423], ["C", 0.1667, 1.0, 0.5423], ["C", 0.3333, 0.3333, 0.5423], ["C", 0.5, 0.6667, 0.5423], ["C", 0.5, 0.1667, 0.5423], ["C", 0.6667, 0.5, 0.5423], ["C", 0.8333, 0.8333, 0.5423], ["C", 0.6667, 1.0, 0.5423], ["C", 0.8333, 0.3333, 0.5423], ["C", 0.0, 0.6667, 0.5423], ["C", 0.0, 0.1667, 0.5423], ["Si", 0.1667, 0.5, 0.5], ["Si", 0.3333, 0.8333, 0.5], ["Si", 0.1667, 1.0, 0.5], ["Si", 0.3333, 0.3333, 0.5], ["Si", 0.5, 0.6667, 0.5], ["Si", 0.5, 0.1667, 0.5], ["Si", 0.6667, 0.5, 0.5], ["Si", 0.8333, 0.8333, 0.5], ["Si", 0.6667, 1.0, 0.5], ["Si", 0.8333, 0.3333, 0.5], ["Si", 0.0, 0.6667, 0.5], ["Si", 0.0, 0.1667, 0.5], ["C", 0.1667, 0.6667, 0.4859], ["C", 0.3333, 0.0, 0.4859], ["C", 0.1667, 0.1667, 0.4859], ["C", 0.3333, 0.5, 0.4859], ["C", 0.5, 0.8333, 0.4859], ["C", 0.5, 0.3333, 0.4859], ["C", 0.6667, 0.6667, 0.4859], ["C", 0.8333, 0.0, 0.4859], ["C", 0.6667, 0.1667, 0.4859], ["C", 0.8333, 0.5, 0.4859], ["C", 0.0, 0.8333, 0.4859], ["C", 0.0, 0.3333, 0.4859], ["Si", 0.1667, 0.6667, 0.4437], ["Si", 0.3333, 0.0, 0.4437], ["Si", 0.1667, 0.1667, 0.4437], ["Si", 0.3333, 0.5, 0.4437], ["Si", 0.5, 0.8333, 0.4437], ["Si", 0.5, 0.3333, 0.4437], ["Si", 0.6667, 0.6667, 0.4437], ["Si", 0.8333, 0.0, 0.4437], ["Si", 0.6667, 0.1667, 0.4437], ["Si", 0.8333, 0.5, 0.4437], ["Si", 0.0, 0.8333, 0.4437], ["Si", 0.0, 0.3333, 0.4437], ["C", 1.0, 0.5, 0.4298], ["C", 0.1667, 0.8333, 0.4298], ["C", 0.0, 0.0, 0.4298], ["C", 0.1667, 0.3333, 0.4298], ["C", 0.3333, 0.6667, 0.4298], ["C", 0.3333, 0.1667, 0.4298], ["C", 0.5, 0.5, 0.4298], ["C", 0.6667, 0.8333, 0.4298], ["C", 0.5, 1.0, 0.4298], ["C", 0.6667, 0.3333, 0.4298], ["C", 0.8333, 0.6667, 0.4298], ["C", 0.8333, 0.1667, 0.4298], ["Si", 1.0, 0.5, 0.3874], ["Si", 0.1667, 0.8333, 0.3874], ["Si", 0.0, 0.0, 0.3874], ["Si", 0.1667, 0.3333, 0.3874], ["Si", 0.3333, 0.6667, 0.3874], ["Si", 0.3333, 0.1667, 0.3874], ["Si", 0.5, 0.5, 0.3874], ["Si", 0.6667, 0.8333, 0.3874], ["Si", 0.5, 1.0, 0.3874], ["Si", 0.6667, 0.3333, 0.3874], ["Si", 0.8333, 0.6667, 0.3874], ["Si", 0.8333, 0.1667, 0.3874], ["C", 0.1667, 0.6667, 0.3733], ["C", 0.3333, 0.0, 0.3733], ["C", 0.1667, 0.1667, 0.3733], ["C", 0.3333, 0.5, 0.3733], ["C", 0.5, 0.8333, 0.3733], ["C", 0.5, 0.3333, 0.3733], ["C", 0.6667, 0.6667, 0.3733], ["C", 0.8333, 0.0, 0.3733], ["C", 0.6667, 0.1667, 0.3733], ["C", 0.8333, 0.5, 0.3733], ["C", 0.0, 0.8333, 0.3733], ["C", 0.0, 0.3333, 0.3733], ["H", 0.1667, 0.6667, 0.3494], ["H", 0.3333, 0.0, 0.3494], ["H", 0.1667, 0.1667, 0.3494], ["H", 0.3333, 0.5, 0.3494], ["H", 0.5, 0.8333, 0.3494], ["H", 0.5, 0.3333, 0.3494], ["H", 0.6667, 0.6667, 0.3494], ["H", 0.8333, 0.0, 0.3494], ["H", 0.6667, 0.1667, 0.3494], ["H", 0.8333, 0.5, 0.3494], ["H", 0.0, 0.8333, 0.3494], ["H", 0.0, 0.3333, 0.3494], ["Si", 0.998, 0.5059, 0.001], ["Si", 0.1665, 0.8394, 0.9996], ["Si", 0.9961, 0.9993, 0.9967], ["Si", 0.1653, 0.3314, 0.9981], ["Si", 0.3315, 0.6639, 0.9981], ["Si", 0.3412, 0.1659, 0.9999], ["Si", 0.5014, 0.4963, 0.0004], ["Si", 0.6591, 0.8246, 0.9987], ["Si", 0.4976, 0.9958, 0.0002], ["Si", 0.6647, 0.331, 0.0016], ["Si", 0.833, 0.6728, 0.0006], ["Si", 0.827, 0.161, 0.9999], ["C", 0.1678, 0.6695, 0.0133], ["C", 0.3345, 0.9996, 0.0147], ["C", 0.1676, 0.165, 0.0116], ["C", 0.3316, 0.4977, 0.0127], ["C", 0.4965, 0.8291, 0.0134], ["C", 0.5002, 0.332, 0.0152], ["C", 0.6635, 0.6648, 0.0147], ["C", 0.8292, 0.9953, 0.0126], ["C", 0.6644, 0.1637, 0.0145], ["C", 0.8307, 0.5014, 0.0144], ["C", 0.0004, 0.838, 0.0139], ["C", 0.9975, 0.3329, 0.0124], ["Si", 0.1674, 0.6676, 0.0559], ["Si", 0.3335, 0.9999, 0.0564], ["Si", 0.1667, 0.166, 0.0552], ["Si", 0.3328, 0.4996, 0.0556], ["Si", 0.4992, 0.8322, 0.0559], ["Si", 0.4998, 0.3331, 0.0568], ["Si", 0.6661, 0.6667, 0.0564], ["Si", 0.8327, 0.9986, 0.0555], ["Si", 0.6662, 0.1659, 0.0565], ["Si", 0.8328, 0.5004, 0.0565], ["Si", 0.0003, 0.835, 0.0559], ["Si", 0.9998, 0.3332, 0.0557], ["C", 0.1667, 0.5, 0.0702], ["C", 0.3333, 0.8333, 0.0702], ["C", 0.1667, 1.0, 0.0702], ["C", 0.3333, 0.3333, 0.0702], ["C", 0.5, 0.6667, 0.0702], ["C", 0.5, 0.1667, 0.0702], ["C", 0.6667, 0.5, 0.0702], ["C", 0.8333, 0.8333, 0.0702], ["C", 0.6667, 1.0, 0.0702], ["C", 0.8333, 0.3333, 0.0702], ["C", 0.0, 0.6667, 0.0702], ["C", 0.0, 0.1667, 0.0702], ["Si", 0.1667, 0.5, 0.1126], ["Si", 0.3333, 0.8333, 0.1126], ["Si", 0.1667, 1.0, 0.1126], ["Si", 0.3333, 0.3333, 0.1126], ["Si", 0.5, 0.6667, 0.1126], ["Si", 0.5, 0.1667, 0.1126], ["Si", 0.6667, 0.5, 0.1126], ["Si", 0.8333, 0.8333, 0.1126], ["Si", 0.6667, 1.0, 0.1126], ["Si", 0.8333, 0.3333, 0.1126], ["Si", 0.0, 0.6667, 0.1126], ["Si", 0.0, 0.1667, 0.1126], ["C", 0.1667, 0.6667, 0.1267], ["C", 0.3333, 0.0, 0.1267], ["C", 0.1667, 0.1667, 0.1267], ["C", 0.3333, 0.5, 0.1267], ["C", 0.5, 0.8333, 0.1267], ["C", 0.5, 0.3333, 0.1267], ["C", 0.6667, 0.6667, 0.1267], ["C", 0.8333, 0.0, 0.1267], ["C", 0.6667, 0.1667, 0.1267], ["C", 0.8333, 0.5, 0.1267], ["C", 0.0, 0.8333, 0.1267], ["C", 0.0, 0.3333, 0.1267], ["Si", 0.1667, 0.6667, 0.1689], ["Si", 0.3333, 0.0, 0.1689], ["Si", 0.1667, 0.1667, 0.1689], ["Si", 0.3333, 0.5, 0.1689], ["Si", 0.5, 0.8333, 0.1689], ["Si", 0.5, 0.3333, 0.1689], ["Si", 0.6667, 0.6667, 0.1689], ["Si", 0.8333, 0.0, 0.1689], ["Si", 0.6667, 0.1667, 0.1689], ["Si", 0.8333, 0.5, 0.1689], ["Si", 0.0, 0.8333, 0.1689], ["Si", 0.0, 0.3333, 0.1689], ["C", 1.0, 0.5, 0.1828], ["C", 0.1667, 0.8333, 0.1828], ["C", 0.0, 0.0, 0.1828], ["C", 0.1667, 0.3333, 0.1828], ["C", 0.3333, 0.6667, 0.1828], ["C", 0.3333, 0.1667, 0.1828], ["C", 0.5, 0.5, 0.1828], ["C", 0.6667, 0.8333, 0.1828], ["C", 0.5, 1.0, 0.1828], ["C", 0.6667, 0.3333, 0.1828], ["C", 0.8333, 0.6667, 0.1828], ["C", 0.8333, 0.1667, 0.1828], ["Si", 1.0, 0.5, 0.2251], ["Si", 0.1667, 0.8333, 0.2251], ["Si", 0.0, 0.0, 0.2251], ["Si", 0.1667, 0.3333, 0.2251], ["Si", 0.3333, 0.6667, 0.2251], ["Si", 0.3333, 0.1667, 0.2251], ["Si", 0.5, 0.5, 0.2251], ["Si", 0.6667, 0.8333, 0.2251], ["Si", 0.5, 1.0, 0.2251], ["Si", 0.6667, 0.3333, 0.2251], ["Si", 0.8333, 0.6667, 0.2251], ["Si", 0.8333, 0.1667, 0.2251], ["C", 0.1667, 0.6667, 0.2392], ["C", 0.3333, 0.0, 0.2392], ["C", 0.1667, 0.1667, 0.2392], ["C", 0.3333, 0.5, 0.2392], ["C", 0.5, 0.8333, 0.2392], ["C", 0.5, 0.3333, 0.2392], ["C", 0.6667, 0.6667, 0.2392], ["C", 0.8333, 0.0, 0.2392], ["C", 0.6667, 0.1667, 0.2392], ["C", 0.8333, 0.5, 0.2392], ["C", 0.0, 0.8333, 0.2392], ["C", 0.0, 0.3333, 0.2392], ["H", 0.1667, 0.6667, 0.2631], ["H", 0.3333, 0.0, 0.2631], ["H", 0.1667, 0.1667, 0.2631], ["H", 0.3333, 0.5, 0.2631], ["H", 0.5, 0.8333, 0.2631], ["H", 0.5, 0.3333, 0.2631], ["H", 0.6667, 0.6667, 0.2631], ["H", 0.8333, 0.0, 0.2631], ["H", 0.6667, 0.1667, 0.2631], ["H", 0.8333, 0.5, 0.2631], ["H", 0.0, 0.8333, 0.2631], ["H", 0.0, 0.3333, 0.2631], ["O", 0.0013, 0.1736, 0.7008], ["O", 0.3935, 0.1363, 0.9033], ["Dy", 0.9457, 0.7646, 0.8093], ["Dy", 0.1688, 0.1313, 0.6826], ["O", 0.9161, 0.4028, 0.7088], ["Dy", 0.4619, 0.3445, 0.8724], ["O", 0.1566, 0.3247, 0.9609], ["O", 0.7463, 0.307, 0.9146], ["O", 0.1487, 0.4889, 0.9025], ["O", 0.3804, 0.6762, 0.8352], ["O", 0.3719, 0.9371, 0.8338], ["O", 0.3649, 0.3911, 0.7869], ["O", 0.7331, 0.0974, 0.7324], ["O", 0.8536, 0.1904, 0.6505], ["Hf", 0.5166, 0.345, 0.6778], ["O", 0.9947, 0.5216, 0.9642], ["O", 0.6426, 0.8212, 0.6478], ["O", 0.6784, 0.3632, 0.6497], ["O", 0.4088, 0.8284, 0.7046], ["O", 0.665, 0.0578, 0.8422], ["Hf", 0.1209, 0.3053, 0.8792], ["Dy", 0.1772, 0.7075, 0.9337], ["O", 0.6422, 0.2948, 0.8557], ["Dy", 0.759, 0.6895, 0.7376], ["Dy", 0.9756, 0.3459, 0.9375], ["O", 0.7444, 0.6239, 0.7833], ["O", 0.9727, 0.6097, 0.9088], ["O", 0.1228, 0.1028, 0.8871], ["Dy", 0.4848, 0.8605, 0.8698], ["O", 0.1215, 0.4086, 0.7563], ["Dy", 0.779, 0.5205, 0.935], ["O", 0.3673, 0.1669, 0.9633], ["O", 0.8044, 0.9121, 0.7619], ["O", 0.8175, 0.1531, 0.9629], ["O", 0.8369, 0.6821, 0.6487], ["Dy", 0.9588, 0.1526, 0.7504], ["Dy", 0.5686, 0.866, 0.7422], ["O", 0.5035, 0.1528, 0.7684], ["O", 0.2631, 0.7945, 0.7629], ["O", 0.0972, 0.6752, 0.8181], ["Hf", 0.0383, 0.3633, 0.6785], ["O", 0.5343, 0.8454, 0.7907], ["Dy", 0.2036, 0.1624, 0.9348], ["Dy", 0.057, 0.5912, 0.8667], ["O", 0.6699, 0.4677, 0.7084], ["O", 0.6729, 0.7985, 0.7062], ["Dy", 0.4529, 0.6515, 0.6809], ["O", 0.9588, 0.3537, 0.8586], ["Dy", 0.672, 0.2595, 0.731], ["Hf", 0.7613, 0.2181, 0.8753], ["Hf", 0.7282, 0.6911, 0.869], ["O", 0.758, 0.808, 0.8299], ["Dy", 0.4601, 0.5862, 0.9304], ["Dy", 0.7749, 0.9741, 0.9306], ["Dy", 0.5365, 0.6133, 0.8022], ["O", 0.9192, 0.1757, 0.9021], ["Hf", 0.3628, 0.9535, 0.6797], ["O", 0.4817, 0.6112, 0.7474], ["Dy", 0.1164, 0.5968, 0.7352], ["O", 0.6418, 0.8078, 0.9619], ["O", 0.8336, 0.6878, 0.965], ["O", 0.96, 0.6803, 0.7243], ["O", 0.5796, 0.5363, 0.8441], ["O", 0.3477, 0.1751, 0.8355], ["O", 0.1915, 0.8515, 0.6505], ["O", 0.1668, 0.3253, 0.6496], ["O", 0.9906, 0.0115, 0.9595], ["O", 0.218, 0.5091, 0.7026], ["Dy", 0.5285, 0.1531, 0.8183], ["O", 0.6588, 0.3222, 0.9649], ["O", 0.2195, 0.3286, 0.8417], ["O", 0.9904, 0.1535, 0.8002], ["O", 0.1725, 0.8551, 0.9635], ["O", 0.2252, 0.9888, 0.707], ["O", 0.0049, 0.4974, 0.6495], ["O", 0.4998, 0.9971, 0.9635], ["O", 0.3287, 0.6563, 0.9607], ["O", 0.5103, 0.1656, 0.6978], ["O", 0.9372, 0.7399, 0.8585], ["O", 0.3557, 0.3425, 0.7039], ["Dy", 0.7945, 0.9885, 0.6766], ["Hf", 0.309, 0.7699, 0.8069], ["O", 0.6376, 0.7913, 0.8933], ["O", 0.6071, 0.0348, 0.9047], ["O", 0.3159, 0.3728, 0.9048], ["Dy", 0.8777, 0.5645, 0.6806], ["Dy", 0.2671, 0.0124, 0.7547], ["Dy", 0.2231, 0.9844, 0.8682], ["O", 0.1367, 0.9804, 0.7983], ["O", 0.1865, 0.1797, 0.7537], ["O", 0.6325, 0.5367, 0.9024], ["O", 0.5112, 0.0065, 0.6479], ["Dy", 0.7662, 0.9826, 0.8081], ["O", 0.5085, 0.488, 0.964], ["O", 0.3311, 0.6732, 0.6474], ["O", 0.4994, 0.4977, 0.6503], ["Hf", 0.2, 0.2055, 0.8059], ["Hf", 0.543, 0.1514, 0.9344], ["Hf", 0.3031, 0.4094, 0.7437], ["O", 0.3481, 0.1741, 0.6501], ["O", 0.9877, 0.0026, 0.6508], ["O", 0.2627, 0.8056, 0.8875]]}, "structure_after_r2scan": {"lattice_angstrom": [[9.228, 5.328, 0.0], [-9.228, 5.328, 0.0], [0.0, 0.0, 44.738]], "sites_fractional": [["Si", 0.0032, 0.5018, 0.6125], ["Si", 0.1715, 0.836, 0.614], ["Si", 0.0009, 0.9987, 0.613], ["Si", 0.1694, 0.3327, 0.6131], ["Si", 0.3326, 0.6687, 0.6122], ["Si", 0.3375, 0.167, 0.6126], ["Si", 0.5012, 0.5008, 0.6132], ["Si", 0.6578, 0.8267, 0.6111], ["Si", 0.5041, 0.0018, 0.612], ["Si", 0.672, 0.3395, 0.6131], ["Si", 0.8351, 0.6718, 0.6131], ["Si", 0.8369, 0.172, 0.6134], ["C", 0.1664, 0.6683, 0.5987], ["C", 0.3364, 0.0017, 0.5987], ["C", 0.1688, 0.166, 0.5994], ["C", 0.3346, 0.5003, 0.5992], ["C", 0.4983, 0.8343, 0.5972], ["C", 0.5023, 0.3347, 0.5992], ["C", 0.6664, 0.6652, 0.5982], ["C", 0.8319, 0.9996, 0.6002], ["C", 0.6707, 0.1713, 0.5993], ["C", 0.8371, 0.504, 0.599], ["C", 0.0038, 0.8355, 0.5992], ["C", 0.0035, 0.335, 0.5988], ["Si", 0.1663, 0.6671, 0.5565], ["Si", 0.3335, 0.0, 0.5565], ["Si", 0.1671, 0.1663, 0.5566], ["Si", 0.3336, 0.4999, 0.5566], ["Si", 0.4993, 0.8333, 0.5558], ["Si", 0.5004, 0.3335, 0.5565], ["Si", 0.6663, 0.6658, 0.5562], ["Si", 0.8329, 0.9999, 0.5568], ["Si", 0.6676, 0.1677, 0.5566], ["Si", 0.8341, 0.5008, 0.5566], ["Si", 0.001, 0.8336, 0.5567], ["Si", 0.0006, 0.3337, 0.5565], ["C", 0.1667, 0.5, 0.5423], ["C", 0.3333, 0.8333, 0.5423], ["C", 0.1667, 1.0, 0.5423], ["C", 0.3333, 0.3333, 0.5423], ["C", 0.5, 0.6667, 0.5423], ["C", 0.5, 0.1667, 0.5423], ["C", 0.6667, 0.5, 0.5423], ["C", 0.8333, 0.8333, 0.5423], ["C", 0.6667, 1.0, 0.5423], ["C", 0.8333, 0.3333, 0.5423], ["C", 0.0, 0.6667, 0.5423], ["C", 0.0, 0.1667, 0.5423], ["Si", 0.1667, 0.5, 0.5], ["Si", 0.3333, 0.8333, 0.5], ["Si", 0.1667, 1.0, 0.5], ["Si", 0.3333, 0.3333, 0.5], ["Si", 0.5, 0.6667, 0.5], ["Si", 0.5, 0.1667, 0.5], ["Si", 0.6667, 0.5, 0.5], ["Si", 0.8333, 0.8333, 0.5], ["Si", 0.6667, 1.0, 0.5], ["Si", 0.8333, 0.3333, 0.5], ["Si", 0.0, 0.6667, 0.5], ["Si", 0.0, 0.1667, 0.5], ["C", 0.1667, 0.6667, 0.4859], ["C", 0.3333, 0.0, 0.4859], ["C", 0.1667, 0.1667, 0.4859], ["C", 0.3333, 0.5, 0.4859], ["C", 0.5, 0.8333, 0.4859], ["C", 0.5, 0.3333, 0.4859], ["C", 0.6667, 0.6667, 0.4859], ["C", 0.8333, 0.0, 0.4859], ["C", 0.6667, 0.1667, 0.4859], ["C", 0.8333, 0.5, 0.4859], ["C", 0.0, 0.8333, 0.4859], ["C", 0.0, 0.3333, 0.4859], ["Si", 0.1667, 0.6667, 0.4437], ["Si", 0.3333, 0.0, 0.4437], ["Si", 0.1667, 0.1667, 0.4437], ["Si", 0.3333, 0.5, 0.4437], ["Si", 0.5, 0.8333, 0.4437], ["Si", 0.5, 0.3333, 0.4437], ["Si", 0.6667, 0.6667, 0.4437], ["Si", 0.8333, 0.0, 0.4437], ["Si", 0.6667, 0.1667, 0.4437], ["Si", 0.8333, 0.5, 0.4437], ["Si", 0.0, 0.8333, 0.4437], ["Si", 0.0, 0.3333, 0.4437], ["C", 1.0, 0.5, 0.4298], ["C", 0.1667, 0.8333, 0.4298], ["C", 0.0, 0.0, 0.4298], ["C", 0.1667, 0.3333, 0.4298], ["C", 0.3333, 0.6667, 0.4298], ["C", 0.3333, 0.1667, 0.4298], ["C", 0.5, 0.5, 0.4298], ["C", 0.6667, 0.8333, 0.4298], ["C", 0.5, 1.0, 0.4298], ["C", 0.6667, 0.3333, 0.4298], ["C", 0.8333, 0.6667, 0.4298], ["C", 0.8333, 0.1667, 0.4298], ["Si", 1.0, 0.5, 0.3874], ["Si", 0.1667, 0.8333, 0.3874], ["Si", 0.0, 0.0, 0.3874], ["Si", 0.1667, 0.3333, 0.3874], ["Si", 0.3333, 0.6667, 0.3874], ["Si", 0.3333, 0.1667, 0.3874], ["Si", 0.5, 0.5, 0.3874], ["Si", 0.6667, 0.8333, 0.3874], ["Si", 0.5, 1.0, 0.3874], ["Si", 0.6667, 0.3333, 0.3874], ["Si", 0.8333, 0.6667, 0.3874], ["Si", 0.8333, 0.1667, 0.3874], ["C", 0.1667, 0.6667, 0.3733], ["C", 0.3333, 0.0, 0.3733], ["C", 0.1667, 0.1667, 0.3733], ["C", 0.3333, 0.5, 0.3733], ["C", 0.5, 0.8333, 0.3733], ["C", 0.5, 0.3333, 0.3733], ["C", 0.6667, 0.6667, 0.3733], ["C", 0.8333, 0.0, 0.3733], ["C", 0.6667, 0.1667, 0.3733], ["C", 0.8333, 0.5, 0.3733], ["C", 0.0, 0.8333, 0.3733], ["C", 0.0, 0.3333, 0.3733], ["H", 0.1667, 0.6667, 0.3494], ["H", 0.3333, 0.0, 0.3494], ["H", 0.1667, 0.1667, 0.3494], ["H", 0.3333, 0.5, 0.3494], ["H", 0.5, 0.8333, 0.3494], ["H", 0.5, 0.3333, 0.3494], ["H", 0.6667, 0.6667, 0.3494], ["H", 0.8333, 0.0, 0.3494], ["H", 0.6667, 0.1667, 0.3494], ["H", 0.8333, 0.5, 0.3494], ["H", 0.0, 0.8333, 0.3494], ["H", 0.0, 0.3333, 0.3494], ["Si", 0.9971, 0.5046, 0.001], ["Si", 0.1655, 0.8385, 0.9997], ["Si", 0.9947, 0.9977, 0.997], ["Si", 0.1647, 0.3304, 0.9982], ["Si", 0.3308, 0.6631, 0.9984], ["Si", 0.3404, 0.1651, 1.0], ["Si", 0.5007, 0.4959, 0.0004], ["Si", 0.6583, 0.8238, 0.999], ["Si", 0.497, 0.9953, 0.0005], ["Si", 0.6637, 0.3301, 0.0016], ["Si", 0.8322, 0.6711, 0.0005], ["Si", 0.8261, 0.1602, 1.0], ["C", 0.1669, 0.6686, 0.0133], ["C", 0.3337, 0.9987, 0.0147], ["C", 0.1669, 0.164, 0.0115], ["C", 0.3311, 0.4969, 0.0128], ["C", 0.4959, 0.8287, 0.0135], ["C", 0.4994, 0.3314, 0.0151], ["C", 0.6633, 0.664, 0.0147], ["C", 0.8285, 0.9947, 0.0127], ["C", 0.6638, 0.1631, 0.0145], ["C", 0.83, 0.5002, 0.0143], ["C", 0.9993, 0.8364, 0.0138], ["C", 0.997, 0.332, 0.0123], ["Si", 0.1673, 0.6675, 0.0559], ["Si", 0.3333, 0.9997, 0.0564], ["Si", 0.1667, 0.1658, 0.0552], ["Si", 0.3328, 0.4994, 0.0556], ["Si", 0.499, 0.8321, 0.0559], ["Si", 0.4998, 0.333, 0.0567], ["Si", 0.666, 0.6664, 0.0563], ["Si", 0.8324, 0.9983, 0.0556], ["Si", 0.666, 0.1657, 0.0565], ["Si", 0.8325, 0.5001, 0.0564], ["Si", 1.0, 0.8346, 0.0559], ["Si", 0.9995, 0.333, 0.0557], ["C", 0.1667, 0.5, 0.0702], ["C", 0.3333, 0.8333, 0.0702], ["C", 0.1667, 1.0, 0.0702], ["C", 0.3333, 0.3333, 0.0702], ["C", 0.5, 0.6667, 0.0702], ["C", 0.5, 0.1667, 0.0702], ["C", 0.6667, 0.5, 0.0702], ["C", 0.8333, 0.8333, 0.0702], ["C", 0.6667, 1.0, 0.0702], ["C", 0.8333, 0.3333, 0.0702], ["C", 0.0, 0.6667, 0.0702], ["C", 0.0, 0.1667, 0.0702], ["Si", 0.1667, 0.5, 0.1126], ["Si", 0.3333, 0.8333, 0.1126], ["Si", 0.1667, 1.0, 0.1126], ["Si", 0.3333, 0.3333, 0.1126], ["Si", 0.5, 0.6667, 0.1126], ["Si", 0.5, 0.1667, 0.1126], ["Si", 0.6667, 0.5, 0.1126], ["Si", 0.8333, 0.8333, 0.1126], ["Si", 0.6667, 1.0, 0.1126], ["Si", 0.8333, 0.3333, 0.1126], ["Si", 0.0, 0.6667, 0.1126], ["Si", 0.0, 0.1667, 0.1126], ["C", 0.1667, 0.6667, 0.1267], ["C", 0.3333, 0.0, 0.1267], ["C", 0.1667, 0.1667, 0.1267], ["C", 0.3333, 0.5, 0.1267], ["C", 0.5, 0.8333, 0.1267], ["C", 0.5, 0.3333, 0.1267], ["C", 0.6667, 0.6667, 0.1267], ["C", 0.8333, 0.0, 0.1267], ["C", 0.6667, 0.1667, 0.1267], ["C", 0.8333, 0.5, 0.1267], ["C", 0.0, 0.8333, 0.1267], ["C", 0.0, 0.3333, 0.1267], ["Si", 0.1667, 0.6667, 0.1689], ["Si", 0.3333, 0.0, 0.1689], ["Si", 0.1667, 0.1667, 0.1689], ["Si", 0.3333, 0.5, 0.1689], ["Si", 0.5, 0.8333, 0.1689], ["Si", 0.5, 0.3333, 0.1689], ["Si", 0.6667, 0.6667, 0.1689], ["Si", 0.8333, 0.0, 0.1689], ["Si", 0.6667, 0.1667, 0.1689], ["Si", 0.8333, 0.5, 0.1689], ["Si", 0.0, 0.8333, 0.1689], ["Si", 0.0, 0.3333, 0.1689], ["C", 1.0, 0.5, 0.1828], ["C", 0.1667, 0.8333, 0.1828], ["C", 0.0, 0.0, 0.1828], ["C", 0.1667, 0.3333, 0.1828], ["C", 0.3333, 0.6667, 0.1828], ["C", 0.3333, 0.1667, 0.1828], ["C", 0.5, 0.5, 0.1828], ["C", 0.6667, 0.8333, 0.1828], ["C", 0.5, 1.0, 0.1828], ["C", 0.6667, 0.3333, 0.1828], ["C", 0.8333, 0.6667, 0.1828], ["C", 0.8333, 0.1667, 0.1828], ["Si", 1.0, 0.5, 0.2251], ["Si", 0.1667, 0.8333, 0.2251], ["Si", 0.0, 0.0, 0.2251], ["Si", 0.1667, 0.3333, 0.2251], ["Si", 0.3333, 0.6667, 0.2251], ["Si", 0.3333, 0.1667, 0.2251], ["Si", 0.5, 0.5, 0.2251], ["Si", 0.6667, 0.8333, 0.2251], ["Si", 0.5, 1.0, 0.2251], ["Si", 0.6667, 0.3333, 0.2251], ["Si", 0.8333, 0.6667, 0.2251], ["Si", 0.8333, 0.1667, 0.2251], ["C", 0.1667, 0.6667, 0.2392], ["C", 0.3333, 0.0, 0.2392], ["C", 0.1667, 0.1667, 0.2392], ["C", 0.3333, 0.5, 0.2392], ["C", 0.5, 0.8333, 0.2392], ["C", 0.5, 0.3333, 0.2392], ["C", 0.6667, 0.6667, 0.2392], ["C", 0.8333, 0.0, 0.2392], ["C", 0.6667, 0.1667, 0.2392], ["C", 0.8333, 0.5, 0.2392], ["C", 0.0, 0.8333, 0.2392], ["C", 0.0, 0.3333, 0.2392], ["H", 0.1667, 0.6667, 0.2631], ["H", 0.3333, 0.0, 0.2631], ["H", 0.1667, 0.1667, 0.2631], ["H", 0.3333, 0.5, 0.2631], ["H", 0.5, 0.8333, 0.2631], ["H", 0.5, 0.3333, 0.2631], ["H", 0.6667, 0.6667, 0.2631], ["H", 0.8333, 0.0, 0.2631], ["H", 0.6667, 0.1667, 0.2631], ["H", 0.8333, 0.5, 0.2631], ["H", 0.0, 0.8333, 0.2631], ["H", 0.0, 0.3333, 0.2631], ["O", 0.99, 0.1623, 0.7012], ["O", 0.3902, 0.1322, 0.903], ["Dy", 0.9404, 0.7607, 0.8096], ["Dy", 0.1701, 0.1326, 0.6832], ["O", 0.9114, 0.394, 0.7095], ["Dy", 0.4543, 0.3402, 0.8718], ["O", 0.155, 0.3226, 0.9609], ["O", 0.7458, 0.3035, 0.9147], ["O", 0.1482, 0.4858, 0.9026], ["O", 0.3698, 0.6692, 0.837], ["O", 0.3701, 0.9309, 0.8336], ["O", 0.3629, 0.3921, 0.7869], ["O", 0.7254, 0.1101, 0.7502], ["O", 0.8506, 0.1827, 0.6507], ["Hf", 0.5165, 0.3401, 0.6777], ["O", 0.9939, 0.5197, 0.9641], ["O", 0.6338, 0.8087, 0.6473], ["O", 0.678, 0.3601, 0.65], ["O", 0.4037, 0.824, 0.7056], ["O", 0.6623, 0.0522, 0.8423], ["Hf", 0.1186, 0.3012, 0.8794], ["Dy", 0.1752, 0.7051, 0.9343], ["O", 0.6371, 0.2885, 0.8559], ["Dy", 0.7595, 0.6916, 0.7373], ["Dy", 0.9744, 0.3434, 0.9376], ["O", 0.7415, 0.6187, 0.7825], ["O", 0.9712, 0.6049, 0.909], ["O", 0.1204, 0.0978, 0.8873], ["Dy", 0.4825, 0.8574, 0.8699], ["O", 0.1253, 0.4127, 0.7567], ["Dy", 0.7752, 0.517, 0.9346], ["O", 0.3662, 0.1656, 0.9632], ["O", 0.8065, 0.9067, 0.7613], ["O", 0.8157, 0.1512, 0.9629], ["O", 0.836, 0.6813, 0.6492], ["Dy", 0.9565, 0.1575, 0.7513], ["Dy", 0.5692, 0.8665, 0.7428], ["O", 0.4851, 0.1575, 0.7692], ["O", 0.2627, 0.7914, 0.7634], ["O", 0.0926, 0.6725, 0.8186], ["Hf", 0.0297, 0.3536, 0.6785], ["O", 0.5277, 0.8268, 0.791], ["Dy", 0.2, 0.1589, 0.9352], ["Dy", 0.0584, 0.5884, 0.8673], ["O", 0.6677, 0.4659, 0.7086], ["O", 0.676, 0.809, 0.7062], ["Dy", 0.4521, 0.6483, 0.6809], ["O", 0.9562, 0.3499, 0.8589], ["Dy", 0.6623, 0.2633, 0.7346], ["Hf", 0.7579, 0.2136, 0.8755], ["Hf", 0.7217, 0.6867, 0.8687], ["O", 0.7545, 0.8054, 0.8293], ["Dy", 0.4553, 0.5836, 0.9307], ["Dy", 0.7722, 0.9715, 0.9313], ["Dy", 0.5387, 0.6121, 0.8013], ["O", 0.9183, 0.172, 0.9022], ["Hf", 0.3602, 0.9494, 0.6797], ["O", 0.4849, 0.61, 0.7461], ["Dy", 0.1222, 0.5983, 0.7339], ["O", 0.6397, 0.8059, 0.9623], ["O", 0.8333, 0.6839, 0.9648], ["O", 0.9593, 0.6769, 0.7241], ["O", 0.5747, 0.5329, 0.8437], ["O", 0.3446, 0.1674, 0.8355], ["O", 0.1902, 0.8475, 0.6506], ["O", 0.1634, 0.3203, 0.6501], ["O", 0.988, 0.0098, 0.9597], ["O", 0.2141, 0.5012, 0.7021], ["Dy", 0.5249, 0.1478, 0.8183], ["O", 0.6583, 0.3204, 0.9648], ["O", 0.2227, 0.3223, 0.8425], ["O", 0.9907, 0.1506, 0.8007], ["O", 0.171, 0.8545, 0.9635], ["O", 0.2236, 0.9871, 0.7069], ["O", 0.0016, 0.4921, 0.65], ["O", 0.4999, 0.9962, 0.9637], ["O", 0.3264, 0.6534, 0.961], ["O", 0.513, 0.1615, 0.6992], ["O", 0.9301, 0.7337, 0.8587], ["O", 0.3558, 0.3382, 0.7041], ["Dy", 0.8034, 0.9744, 0.6724], ["Hf", 0.3029, 0.7606, 0.8075], ["O", 0.632, 0.7862, 0.8936], ["O", 0.6059, 0.0322, 0.9049], ["O", 0.3118, 0.3675, 0.9053], ["Dy", 0.8739, 0.5584, 0.6807], ["Dy", 0.2599, 0.0062, 0.7549], ["Dy", 0.2216, 0.9807, 0.8686], ["O", 0.1308, 0.9755, 0.7984], ["O", 0.1846, 0.1792, 0.7541], ["O", 0.6286, 0.5318, 0.9017], ["O", 0.5094, 0.0036, 0.6483], ["Dy", 0.7618, 0.9807, 0.8067], ["O", 0.5063, 0.4868, 0.964], ["O", 0.3289, 0.6707, 0.648], ["O", 0.4979, 0.4934, 0.6507], ["Hf", 0.1996, 0.2023, 0.8057], ["Hf", 0.5405, 0.149, 0.9347], ["Hf", 0.3036, 0.4078, 0.7437], ["O", 0.3471, 0.1703, 0.6505], ["O", 0.9981, 0.9997, 0.6502], ["O", 0.2608, 0.8025, 0.8881]]}, "definitions": "The barrier for holes is the channel's valence edge less the insulator's, and that for electrons is the insulator's conduction edge less the channel's. By our own rule, the glass's valence edge passes over one filled level for every 20 anions, which in oxides usually puts it 0.2 to 0.7 eV under the highest, and with nitrogen can put it further. Its conduction edge passes over up to as many empty levels that are spread over fewer than ten atoms.", "run_times": ["r²SCAN and HSE06 on the channel's crystal in our DFT code (8 atoms): 8 s on 16 vCPUs (Intel Xeon).", "melt, quench and vibrations of the glass with PET-MAD, 6 runs (98 atoms): 1,525 to 2,389 s each on 4 vCPUs (AMD EPYC).", "r²SCAN relaxation of the glass in our DFT code, 6 runs (98 atoms): 122 to 829 s each on 16 vCPUs (AMD EPYC).", "levels of the glass in our DFT code, once with HSE06 and twice with dielectric-dependent PBE0, 6 runs (98 atoms): 315 to 816 s each on 16 vCPUs (AMD EPYC, Intel Xeon).", "melt and quench of the insulator on the channel with PET-MAD, 10 runs (270 atoms): 960 to 3,672 s each on 16 vCPUs (AMD EPYC).", "r²SCAN relaxation of the stack in our DFT code, 10 runs (366 atoms): 210 to 663 s each on 16 vCPUs (AMD EPYC, Intel Xeon)."]}